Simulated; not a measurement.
{"formula": "AgGaTe2", "space_group": "I-42d", "property": "sound speeds, the Debye temperature, and rough estimates of the thermal conductivity", "method": {"name": "Christoffel's equation for sound, starting from the crystal as relaxed in revPBE", "program": "dft", "run_in": "revPBE", "by_quantity": ["Debye temperature, longitudinal speed of sound, transverse speed of sound: revPBE, from the elastic constants"], "in_general": "The elastic constants, from strained cells in the ground state's own method, give the speeds and the Debye temperature. Cahill's model gives the conductivity of a glass, and Slack's formula a rough one for the crystal, with no scattering calculated and the anharmonicity guessed from Poisson's ratio. In our test on 51 measured crystals, with r²SCAN's elastic constants, Slack's was typically off by a factor of 2.6, either way. The ground state's own program gives the stresses. Our own scripts fit the elastic constants to them, and apply the published formulas."}, "values": {"longitudinal_sound_speed_of_a_polycrystal_in_km/s": 3.23, "shear_sound_speed_of_a_polycrystal_in_km/s": 1.71, "Debye_mean_of_the_sound_speeds_in_km/s": 1.89, "highest_sound_speed_in_any_direction_in_km/s": 3.44, "lowest_sound_speed_in_any_direction_in_km/s": 1.34, "acoustic_impedance_of_a_polycrystal_in_MRayl": 17.8, "Debye_temperature_from_the_elastic_constants_in_K": 176, "least_lattice_thermal_conductivity_at_300_K_by_Cahill's_model_in_W/(m_K)": 0.35, "lattice_thermal_conductivity_at_300_K_by_Slack's_formula_in_W/(m_K)": 1.5}, "structure": {"cell": {"a": 6.483, "c": 12.424}, "sites": [["Ag", "4a", 0, 0, 0], ["Ga", "4b", 0, 0, 0.5], ["Te", "8d", 0.2683, 0.25, 0.125]], "relaxed_in": "revPBE", "starting_structure": "a measured one from the Crystallography Open Database"}, "notes_on_the_results": {"notes": ["Sound, from the elastic constants by the DFT code's revPBE: in a polycrystal 3.23 km/s lengthwise and 1.71 in shear, from a bulk modulus of 36.0 GPa, a shear modulus of 16.1 GPa and a density of 5.51 g/cm³. Its acoustic impedance is 17.8 MRayl.", "The three waves' speeds in km/s are 3.03, 1.99 and 1.98 along a; 2.95, 1.99 and 1.99 along c. Over all directions they range from 1.34 to 3.44.", "Debye temperature: 176 K, from a mean speed of 1.89 km/s, which is over the single crystal's directions and weights the slowest waves most.", "Cahill's model gives 0.35 W/(m K) at 300 K for the conductivity that its lattice would have as a glass, which is roughly the least that it could have.", "Slack's formula gives 1.5 W/(m K) at 300 K, for 8 atoms in the primitive cell and a Grüneisen parameter of 1.81, which is only guessed from Poisson's ratio, 0.31. No scattering of phonons was calculated."]}, "run_times": {"this_calculation": ["revPBE relaxation in a fixed cell for the elastic constants, 4 runs (8 atoms, 11×11×11 k-mesh, 5 steps): 68 s to 3.8 min each on 16 vCPUs, summing to 9.2 min."]}}